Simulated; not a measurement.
{"material": "amorphous Hf₅₁Sc₃₁Zr₁₈ oxynitride with 23% N", "family": "amorphous high-κ oxides", "design": {"base": "Hf", "second": "Zr", "second_percent": 18, "third": "Sc", "third_percent": 31, "fourth": null, "fourth_percent": 0, "nitrogen": 23}, "nominal_atomic_percent": {"Hf": 19.21, "N": 14.34, "O": 47.99, "Sc": 11.68, "Zr": 6.78}, "method": "One cell of this glass, which learned potentials quenched from the melt and DFT then relaxed. One cell's values scatter about the glass's. Springs kept the hot anions from pairing. So fast a quench leaves more disorder than a real glass has, and the composition may really crystallise or unmix. VASP then calculated the cells in r²SCAN+rVV10 at one k-point, without spin. A cell counts as relaxed if no force is over 0.15 eV/Å. A learned potential proposes how the ions follow a strain or a field, and directions in which it slides are pinned. That can leave one cell's modulus a fifth too high. The moduli are Voigt's averages, an upper bound. Neighbours are counted within 1.32 times the cation's usual distance to its three nearest anions, and their means are over the cations. The mean bond length averages each kind of bond's median. The formation energy is from the elements' crystals and molecules, whose runs had their own cutoff and k-meshes, with no correction. The electrons' responses are plain r²SCAN's. The spectrum is of independent electrons on a finer mesh, with the empty bands raised by HSE06's shift. Tauc's line is fitted where α is 30,000 to 200,000 per cm, and no gap is given where it ends well below the cells' lowest transitions. The index is at 633 nm, from ε∞ in a finite field, with that spectrum's dispersion.", "check_against_measurements": {"summary": "Against measurements on dense films and bulk glasses of oxides and oxynitrides, this method's mean error, and its root-mean-square error in a change, were: density 1% low and 5% (45 cases); Young's modulus 18% low and 21% (29 cases); index 1% high and 3% (34 cases); dielectric constant κ 3% low and 37% (76 cases); Tauc gap 13% low and 23% (31 cases, and 1 with no value). Over amorphous materials of all sorts, they were 1% high and 2% for 50 bond lengths, and 1% high and 13% for 53 coordination numbers. No formation energy or thermal conductivity was compared.", "properties": {"density": {"bar": "met", "least_change_taken_as_resolved": "12%"}, "Young's modulus": {"bar": "missed, with an error in a change of 21% (23% among films), against a bar of 11% and 64% for predicting no change", "least_change_taken_as_resolved": "26%"}, "refractive index": {"bar": "missed, with an error in a change of 4.1% among films, against a bar of 3.5% and 19% for predicting no change", "least_change_taken_as_resolved": "7%"}, "dielectric constant κ": {"bar": "missed, with an error in a change of 37% (45% among films), against a bar of 15% and 90% for predicting no change", "least_change_taken_as_resolved": "57%"}, "Tauc gap": {"bar": "missed, with an error in a change of 23%, against a bar of 9% and 39% for predicting no change", "least_change_taken_as_resolved": "26%"}, "mean bond length": {"bar": "missed, with an error in a change of 2.7% among films, against a bar of 2% and 22% for predicting no change", "least_change_taken_as_resolved": "4%"}, "mean coordination number": {"bar": "missed, with an error in a change of 13% (15% among films), against a bar of 10% and 69% for predicting no change", "least_change_taken_as_resolved": "17%"}}}, "atoms_in_the_cell": {"Hf": 20, "N": 15, "O": 48, "Sc": 11, "Zr": 7}, "density_g_per_cm3": 7.229, "youngs_modulus_gpa": 147.251, "mean_coordination": 5.895, "mean_bond_length_angstrom": 2.119, "formation_energy_ev_per_atom": -3.204, "bulk_modulus_gpa": 136.984, "shear_modulus_gpa": 55.741, "failures": [], "structure_from_the_learned_potential": {"cubic_cell_side_angstrom": 10.934, "positions_angstrom": {"Hf": [[1.264, 5.906, 4.794], [4.636, 1.864, 7.444], [6.112, 7.655, 9.526], [6.428, 10.572, 4.68], [5.712, 6.211, 1.076], [1.927, 3.637, 6.637], [10.281, 6.329, 1.593], [10.324, 9.433, 10.603], [6.727, 5.52, 6.802], [7.798, 0.854, 1.875], [8.088, 9.435, 8.003], [3.08, 8.75, 4.069], [7.803, 5.215, 3.544], [0.457, 0.321, 2.892], [3.433, 7.192, 6.907], [2.902, 8.098, 0.019], [8.859, 6.38, 9.361], [6.284, 2.848, 4.932], [9.474, 7.188, 6.395], [4.41, 5.168, 3.658]], "N": [[2.6, 7.834, 8.689], [8.049, 4.598, 8.138], [9.37, 1.833, 6.756], [0.901, 3.368, 0.988], [6.054, 8.319, 0.655], [7.437, 1.293, 3.973], [2.118, 5.681, 6.985], [5.99, 4.951, 4.842], [0.524, 3.237, 8.052], [5.153, 6.408, 7.809], [0.106, 4.324, 5.377], [2.711, 9.065, 6.192], [0.947, 5.712, 2.78], [4.347, 6.67, 10.519], [7.795, 7.365, 7.776]], "O": [[8.311, 8.359, 10.096], [5.428, 1.113, 5.719], [10.055, 10.753, 4.409], [7.472, 2.552, 0.721], [5.558, 3.948, 10.357], [3.568, 2.078, 0.069], [3.881, 10.056, 0.054], [4.002, 4.662, 1.64], [1.336, 1.093, 9.615], [8.282, 6.761, 2.303], [9.34, 2.413, 9.773], [9.692, 9.101, 6.731], [3.258, 6.763, 4.69], [6.14, 1.593, 8.904], [1.512, 9.572, 10.165], [8.701, 10.461, 0.768], [1.347, 6.85, 0.304], [2.468, 0.799, 2.427], [5.146, 6.864, 2.868], [0.772, 10.826, 7.244], [10.319, 5.938, 7.733], [0.797, 1.946, 4.097], [7.043, 9.869, 2.781], [10.095, 8.29, 1.32], [7.129, 6.084, 10.423], [9.697, 1.756, 2.413], [0.172, 7.533, 5.208], [2.669, 4.124, 4.432], [8.135, 6.306, 5.273], [5.864, 3.431, 6.894], [2.998, 1.974, 6.042], [5.766, 0.713, 1.135], [3.895, 0.224, 8.447], [3.372, 3.282, 8.246], [9.455, 4.474, 2.469], [4.808, 2.786, 3.412], [1.352, 9.673, 3.807], [0.373, 10.843, 0.976], [6.196, 9.58, 8.882], [3.189, 8.572, 2.004], [2.303, 4.947, 9.887], [4.638, 9.941, 3.911], [9.875, 5.292, 10.83], [9.481, 10.538, 9.062], [10.587, 7.71, 9.408], [6.443, 4.525, 2.184], [8.281, 3.61, 4.911], [7.198, 9.858, 6.266]], "Sc": [[5.081, 9.628, 1.828], [9.768, 3.217, 0.637], [7.361, 3.087, 9.49], [7.96, 8.619, 1.375], [5.37, 0.09, 9.956], [0.386, 9.625, 5.63], [1.876, 2.989, 9.785], [4.269, 5.032, 9.202], [2.107, 5.065, 1.043], [0.311, 3.686, 3.088], [2.971, 2.06, 4.048]], "Zr": [[5.279, 2.887, 1.119], [9.346, 1.705, 4.743], [9.733, 3.899, 6.982], [1.156, 6.377, 8.909], [2.305, 0.424, 0.377], [10.497, 1.274, 8.385], [2.331, 9.927, 8.109]]}}, "structure_relaxed_by_dft": {"cubic_cell_side_angstrom": 10.928, "positions_angstrom": {"Hf": [[1.256, 5.905, 4.797], [4.638, 1.862, 7.434], [6.107, 7.66, 9.513], [6.418, 10.547, 4.68], [5.711, 6.213, 1.076], [1.928, 3.62, 6.608], [10.301, 6.334, 1.58], [10.322, 9.438, 10.601], [6.708, 5.53, 6.794], [7.79, 0.847, 1.888], [8.078, 9.447, 8.014], [3.065, 8.751, 4.062], [7.801, 5.224, 3.53], [0.456, 0.32, 2.879], [3.431, 7.188, 6.904], [2.876, 8.092, 0.016], [8.859, 6.393, 9.368], [6.295, 2.84, 4.938], [9.437, 7.207, 6.39], [4.405, 5.176, 3.669]], "N": [[2.572, 7.818, 8.675], [8.032, 4.617, 8.133], [9.337, 1.846, 6.759], [0.909, 3.339, 0.985], [6.068, 8.303, 0.666], [7.441, 1.279, 3.979], [2.112, 5.671, 6.968], [5.991, 4.93, 4.838], [0.52, 3.253, 8.054], [5.148, 6.414, 7.817], [0.103, 4.301, 5.36], [2.685, 9.064, 6.183], [0.959, 5.686, 2.778], [4.354, 6.684, 10.502], [7.769, 7.371, 7.778]], "O": [[8.313, 8.367, 10.092], [5.449, 1.101, 5.725], [10.048, 10.742, 4.394], [7.471, 2.557, 0.745], [5.557, 3.959, 10.362], [3.587, 2.058, 0.051], [3.879, 10.03, 0.061], [4.003, 4.664, 1.654], [1.338, 1.088, 9.588], [8.308, 6.776, 2.317], [9.311, 2.42, 9.759], [9.678, 9.11, 6.745], [3.25, 6.76, 4.689], [6.132, 1.605, 8.905], [1.515, 9.562, 10.169], [8.709, 10.46, 0.778], [1.332, 6.83, 0.316], [2.47, 0.779, 2.419], [5.189, 6.856, 2.904], [0.75, 10.829, 7.221], [10.29, 5.951, 7.715], [0.817, 1.937, 4.096], [7.035, 9.865, 2.779], [10.113, 8.295, 1.324], [7.128, 6.096, 10.424], [9.699, 1.765, 2.422], [0.144, 7.518, 5.199], [2.672, 4.111, 4.461], [8.126, 6.301, 5.261], [5.853, 3.442, 6.898], [3.008, 1.946, 6.032], [5.77, 0.709, 1.137], [3.892, 0.224, 8.442], [3.364, 3.277, 8.225], [9.454, 4.488, 2.435], [4.822, 2.769, 3.403], [1.338, 9.658, 3.79], [0.365, 10.858, 0.955], [6.201, 9.595, 8.907], [3.186, 8.531, 2.005], [2.313, 4.94, 9.895], [4.624, 9.937, 3.912], [9.893, 5.286, 10.802], [9.486, 10.542, 9.067], [10.587, 7.704, 9.409], [6.442, 4.529, 2.183], [8.283, 3.608, 4.871], [7.181, 9.8, 6.255]], "Sc": [[5.077, 9.608, 1.83], [9.749, 3.22, 0.628], [7.352, 3.105, 9.47], [7.972, 8.621, 1.391], [5.35, 0.117, 9.959], [0.37, 9.616, 5.618], [1.896, 2.982, 9.76], [4.271, 5.03, 9.201], [2.111, 5.039, 1.05], [0.293, 3.663, 3.077], [2.978, 2.042, 4.042]], "Zr": [[5.303, 2.888, 1.14], [9.346, 1.699, 4.741], [9.724, 3.905, 6.978], [1.136, 6.342, 8.899], [2.304, 0.426, 0.37], [10.484, 1.283, 8.377], [2.308, 9.94, 8.095]]}}, "run_times": ["melt and quench on the learned potential PET-MAD-S 1.6 (with VASP's single points, to correct its pressure), 6 runs (98 to 101 atoms): 7,275 to 9,758 s each on 4 vCPUs (AMD EPYC).", "r²SCAN+rVV10 relaxation in VASP, 6 runs (98 to 101 atoms): 440 to 1,708 s each on 16 vCPUs (AMD EPYC, Intel Xeon).", "r²SCAN response to a field in VASP, 4 runs (98 to 101 atoms): 1,385 to 3,046 s each on 16 vCPUs (AMD EPYC, Intel Xeon).", "r²SCAN+rVV10 force constants in VASP, 4 runs (98 to 101 atoms): 585 to 1,806 s each on 16 vCPUs (Intel Xeon).", "r²SCAN+rVV10 elastic constants in VASP, 6 runs (98 to 101 atoms): 828 to 1,172 s each on 16 vCPUs (AMD EPYC, Intel Xeon).", "HSE06 levels in VASP, 4 runs (98 to 101 atoms): 299 to 512 s each on 16 vCPUs (AMD EPYC).", "r²SCAN optical spectrum in VASP, 4 runs (98 to 101 atoms): 768 to 1,281 s each on 16 vCPUs (AMD EPYC, Intel Xeon)."]}